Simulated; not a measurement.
{"formula": "C10H18O4", "space_group": "P-1", "property": "Bader charges", "method": {"name": "r²SCAN+rVV10, with Bader's analysis of the density", "program": "our DFT code", "known_error": "In our tests on over 100 crystals, our DFT code's and VASP's mean charges of an element differed by 0.01 e in the median, and by about 0.3 e at most, in perchlorates, where our DFT code's match a calculation with all the electrons."}, "notes": ["Sites are numbered by element in the order of the structure's list, and are given only where an element's atoms differ by 0.05 e or more.", "A Bader charge is not an oxidation state: in a salt it's usually smaller, and in an alloy it also counts how the atoms share the space.", "Our own script averages the atoms' charges, and gives any maximum of the density on a bond between two like atoms of a non-metal or metalloid to those atoms.", "The remaining notes are on the crystal's structure and ground state.", "In a crystal of molecules, the gap in r²SCAN+rVV10 was typically 35 to 45% narrower than by G₀W₀ in our tests."], "structure": {"cell": {"a": 4.265, "b": 4.506, "c": 13.948, "alpha": 80.44, "beta": 81.41, "gamma": 79.17}, "sites": [["C", "2i", 0.0365, 0.3544, 0.1731], ["C", "2i", 0.0591, 0.8783, 0.7402], ["C", "2i", 0.1038, 0.6014, 0.5158], ["C", "2i", 0.233, 0.2019, 0.0887], ["C", "2i", 0.2635, 0.744, 0.6549], ["H", "2i", 0.1027, 0.0443, 0.0655], ["H", "2i", 0.1535, 0.9726, 0.2862], ["H", "2i", 0.1815, 0.5004, 0.8518], ["H", "2i", 0.1733, 0.5066, 0.1965], ["H", "2i", 0.1989, 0.0279, 0.7638], ["H", "2i", 0.2895, 0.3685, 0.0251], ["H", "2i", 0.3463, 0.9193, 0.5986], ["H", "2i", 0.4604, 0.0693, 0.1103], ["H", "2i", 0.4724, 0.5804, 0.6772], ["O", "2i", 0.0755, 0.5722, 0.6123], ["O", "2i", 0.2649, 0.7603, 0.4582]], "relaxed_in": "r²SCAN+rVV10", "starting_structure": "a measured one from the Crystallography Open Database"}, "values": {"mean_charges_e": {"C": 0.43, "H": 0.02, "O": -1.18}, "charges_of_unlike_sites_e": {"C1": 0.04, "C2": 0.03, "C3": 1.72, "C4": -0.01, "C5": 0.39, "H1": 0.0, "H2": 0.04, "H3": -0.02, "H4": 0.0, "H5": 0.01, "H6": 0.0, "H7": 0.1, "H8": 0.0, "H9": 0.06, "O1": -1.14, "O2": -1.21}, "mean_basin_volumes_Å3": {"C": 7.8, "H": 6.8, "O": 14.0}}, "ground_state": {"method": "r²SCAN+rVV10", "program": "our DFT code", "energy_above_hull_meV_per_atom": 134, "magnetic_order": "none"}, "notes_on_the_results": {"notes": ["The remaining notes are on the crystal's structure and ground state.", "Its volume ends 5% smaller than in the measured structure from which it began. The calculation leaves out thermal and zero-point expansion."]}, "run_times": {"this_property": ["Our DFT code, r²SCAN+rVV10 single point with Bader charges (32 atoms, 160 k-points): 9 s on 16 vCPUs (AMD EPYC)."]}}